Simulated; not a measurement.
{"material": "amorphous SiO₂/largely crystalline HfO₂ with an oxide layer of 75% Ta and 25% In", "family": "dipole layers between amorphous silica and largely crystalline hafnia", "design": {"dopant": "In", "codopant": "Ta", "share": 75}, "added_cations_1e14_per_cm2": {"In": 1.81, "Ta": 5.44}, "method": "Learned potentials made this structure. NEP89 quenched the two films, and PET-MAD relaxed them, and then, with every mass set to 25 u, melted the middle of the stack at 5000 K, held it at 3200 K for 4.5 ps, cooled it to 1400 K in 9 ps and then to 100 K, and relaxed it. r²SCAN at 500 eV (PAW, Γ point, dipole correction) then relaxed it for up to 12 steps, towards 0.12 eV/Å. Atoms tagged 0 stayed where the potentials put them, and those tagged 2 moved as one body. The undoped stacks' and crystalline oxides' values were calculated beforehand in the DFT code, with the same PAW files. A threshold shift is the vacuum step of a blank, which is the same stack with a layer of HfO₂, less this stack's.", "check_against_measurements": "This method missed its check: for six elements, differences between mean shifts were 0.32 V off, where 0.25 was allowed and predicting no change gives 0.44. That supports a large change's direction, and not its size. The other quantities are unchecked. No measured shift was compared for In.", "limits": "There is no silicon channel, gate metal or fixed charge, and the layer was put at the interface by hand. The potentials have no explicit long-range electrostatics. PET-MAD's energies favour large dipoles more than r²SCAN's do, so it probably exaggerates differences between layers. The slab's free faces can set its gap. The melt's height is fixed by an assumed volume for each oxide, which the added thickness mostly repeats.", "note": "This is one small glass. Its step scatters from glass to glass by 0.6 to 1.2 V, depending on the layer, so only the mean of many is a prediction. A state's shares are as the DFT code divides it among the atoms, and another division would give other shares.", "zero_of_the_shifts": "The blank only adds HfO₂ to HfO₂, which should shift nothing, yet its vacuum step lies 0.26 ± 0.05 V from that of the stack with no layer, for an unknown cause. So the zero of these shifts is unsure by about that much, and those from the blank were mostly more negative than the measured ones. This layer's mean shift is negative from the blank and positive from the stack with no layer, so the calculation doesn't show which way it moves a threshold.", "threshold_shift_of_all_cells_V": {"mean": -0.148, "standard_error": 0.063, "cells": 125, "mean_from_the_stack_with_no_layer": 0.108}, "r2SCAN": {"vacuum_step_hafnia_less_silica_eV": -1.239, "slab_gap_eV": 3.674, "highest_filled_state_shares": {"O": 0.96, "Si": 0.02, "Hf": 0.02, "Ta": 0.01, "In": 0.0}, "lowest_empty_state_shares": {"O": 0.48, "Si": 0.0, "Hf": 0.11, "Ta": 0.11, "In": 0.3}, "threshold_shift_V": 0.491, "largest_force_left_eV_per_angstrom": 0.112, "dopants": {"In": {"effective_coordination_number": 5.7, "oxygen_bond_angstrom": 2.195, "share_of_its_oxygens_on_Si": 0.09, "share_of_its_oxygens_on_Hf": 0.64}, "Ta": {"effective_coordination_number": 5.23, "oxygen_bond_angstrom": 1.957, "share_of_its_oxygens_on_Si": 0.24, "share_of_its_oxygens_on_Hf": 0.69}}, "Si_O_Si_bridges": 42, "oxygens_on_one_Si": 11, "O_O_bonds": 0}, "structure_from_the_learned_potentials": {"cell_angstrom": [10.5, 10.5, 29.0], "elements": "O Si Si O Si Si O O O O O O O O Si Si O Si O O Si O Si O O O O O O O O O Si Si Si Si O Si O O O O O O O O O Si Si Si O O Si O Si Si Si O O Si O Si O O O O O O O O Si O O O O Hf O Hf Hf O O Hf O O Hf O O O O O O O O O Hf O O O O Hf Hf O Hf Hf Hf O O Hf O Hf O O Hf Hf Hf O Hf O Hf Hf O Hf O O O O O O O O O O O O Hf O O Hf O O Hf Hf O O Ta O O O O O In O Ta Ta O O O O O O Ta O In O O O O Ta Ta O", "tags": "00111101010010011110101010000111100000111001111110000100010111100000100121211221211121122222111212121221122221222221121211111112212111122221121211111111111111111111111111", "positions_angstrom": [[3.792, 8.636, 7.463], [7.759, 6.128, 5.73], [9.676, 0.994, 9.173], [4.485, 10.334, 12.116], [0.034, 8.734, 8.729], [8.292, 0.356, 11.735], [2.529, 9.743, 5.534], [4.118, 4.924, 9.63], [0.84, 8.974, 7.337], [1.118, 9.04, 9.947], [9.82, 1.981, 7.865], [0.315, 0.647, 5.845], [7.194, 9.671, 11.643], [5.934, 2.507, 5.439], [5.158, 8.145, 8.204], [4.497, 0.982, 11.035], [8.226, 3.675, 11.744], [3.122, 1.51, 8.687], [0.739, 8.412, 13.574], [5.305, 6.587, 7.822], [1.502, 10.45, 10.653], [7.894, 6.068, 7.341], [5.71, 5.929, 12.256], [7.062, 10.428, 5.394], [6.702, 3.163, 9.445], [6.581, 5.103, 5.282], [7.075, 1.338, 7.592], [5.059, 8.904, 5.156], [7.426, 7.683, 5.321], [5.235, 8.476, 9.806], [9.654, 10.029, 12.046], [5.864, 0.882, 10.187], [7.492, 4.234, 10.423], [0.003, 4.905, 5.869], [1.467, 10.311, 6.618], [2.9, 5.617, 5.663], [6.392, 8.9, 7.461], [5.436, 4.038, 5.747], [4.982, 4.827, 13.175], [4.522, 7.037, 11.932], [8.532, 1.199, 10.313], [0.161, 3.307, 5.715], [8.515, 2.015, 5.543], [6.387, 5.29, 10.929], [6.119, 9.002, 18.441], [0.588, 1.108, 9.998], [2.632, 2.938, 9.206], [8.412, 3.028, 13.234], [6.128, 1.766, 8.835], [7.073, 1.446, 5.973], [10.377, 5.223, 7.468], [4.625, 1.343, 8.171], [3.629, 8.592, 5.827], [8.658, 4.967, 9.549], [6.535, 8.962, 5.822], [9.963, 1.967, 6.245], [4.356, 5.309, 8.086], [2.442, 4.44, 11.565], [9.2, 5.596, 5.148], [3.326, 3.767, 10.445], [3.076, 0.51, 10.1], [0.321, 9.925, 13.179], [9.458, 9.948, 8.722], [1.372, 5.433, 5.195], [4.016, 4.548, 5.076], [2.956, 5.472, 7.288], [5.168, 4.098, 7.362], [2.117, 0.875, 7.692], [9.981, 3.155, 13.721], [3.246, 7.139, 5.255], [9.157, 5.873, 8.32], [4.204, 2.564, 11.211], [4.262, 7.398, 23.924], [1.675, 6.404, 18.93], [0.765, 10.212, 23.879], [2.986, 1.438, 20.116], [6.765, 6.36, 19.394], [0.764, 3.592, 22.389], [4.265, 8.844, 22.402], [4.301, 3.114, 20.321], [6.016, 5.007, 21.908], [7.039, 7.806, 14.861], [4.361, 4.688, 17.891], [2.018, 9.416, 18.0], [4.263, 3.592, 22.392], [0.348, 2.14, 16.207], [1.492, 6.956, 16.458], [6.016, 10.257, 21.918], [0.763, 4.958, 23.864], [7.762, 10.212, 23.879], [7.766, 4.959, 23.864], [2.514, 5.006, 21.908], [7.765, 3.818, 20.134], [2.252, 3.261, 14.254], [0.816, 2.667, 18.271], [7.761, 2.154, 23.92], [10.063, 5.241, 15.636], [7.761, 7.399, 23.923], [5.211, 2.599, 15.619], [6.013, 6.254, 23.494], [6.35, 10.477, 19.801], [4.262, 2.152, 23.922], [0.764, 8.846, 22.405], [0.581, 8.085, 18.207], [6.121, 0.855, 16.138], [2.515, 2.478, 22.107], [9.514, 7.731, 22.113], [7.764, 8.845, 22.403], [9.513, 10.258, 21.923], [7.981, 2.405, 18.309], [6.013, 7.731, 22.112], [2.513, 10.258, 21.92], [9.513, 6.253, 23.494], [9.512, 1.011, 23.504], [2.513, 6.254, 23.494], [0.5, 8.906, 20.202], [9.486, 4.953, 19.777], [0.764, 2.154, 23.919], [9.821, 0.008, 19.875], [6.013, 1.007, 23.501], [3.594, 5.229, 15.538], [9.423, 0.05, 16.257], [7.789, 9.035, 20.314], [4.248, 10.337, 19.768], [3.959, 7.29, 17.594], [7.707, 7.262, 16.846], [9.238, 9.338, 18.218], [9.513, 2.479, 22.109], [4.268, 10.21, 23.876], [9.79, 7.312, 8.845], [4.265, 4.958, 23.865], [9.775, 1.252, 18.169], [0.594, 3.84, 20.084], [7.978, 1.149, 19.968], [3.962, 9.216, 17.898], [9.514, 5.006, 21.907], [6.012, 2.479, 22.108], [7.762, 3.593, 22.39], [2.514, 7.732, 22.112], [6.246, 5.867, 15.454], [2.966, 4.894, 13.439], [2.514, 1.009, 23.502], [9.415, 3.893, 18.053], [0.764, 7.398, 23.923], [2.672, 5.834, 17.477], [10.344, 0.202, 14.488], [4.594, 10.148, 16.34], [10.336, 8.623, 16.209], [8.036, 1.638, 16.406], [7.571, 9.771, 15.63], [5.733, 4.547, 19.58], [6.787, 4.024, 17.453], [7.679, 7.758, 18.64], [5.574, 8.701, 11.986], [7.995, 1.441, 12.922], [2.68, 2.004, 18.322], [6.799, 7.014, 12.825], [1.584, 4.216, 17.034], [0.956, 1.247, 20.063], [1.336, 5.844, 14.008], [0.656, 3.624, 15.156], [6.165, 1.261, 18.143], [8.123, 4.963, 16.038], [5.645, 8.904, 13.864], [7.572, 3.72, 14.405], [1.598, 10.47, 12.25], [8.873, 7.212, 14.412], [5.184, 4.403, 16.124], [0.192, 7.165, 14.914], [9.431, 6.796, 18.982]]}, "structure_after_r2SCAN": {"cell_angstrom": [10.5, 10.5, 29.0], "elements": "O Si Si O Si Si O O O O O O O O Si Si O Si O O Si O Si O O O O O O O O O Si Si Si Si O Si O O O O O O O O O Si Si Si O O Si O Si Si Si O O Si O Si O O O O O O O O Si O O O O Hf O Hf Hf O O Hf O O Hf O O O O O O O O O Hf O O O O Hf Hf O Hf Hf Hf O O Hf O Hf O O Hf Hf Hf O Hf O Hf Hf O Hf O O O O O O O O O O O O Hf O O Hf O O Hf Hf O O Ta O O O O O In O Ta Ta O O O O O O Ta O In O O O O Ta Ta O", "tags": "00111101010010011110101010000111100000111001111110000100010111100000100121211221211121122222111212121221122221222221121211111112212111122221121211111111111111111111111111", "positions_angstrom": [[3.792, 8.636, 7.463], [7.759, 6.128, 5.73], [9.679, 0.992, 9.157], [4.486, 10.347, 12.098], [0.025, 8.726, 8.717], [8.266, 0.294, 11.637], [2.529, 9.743, 5.534], [4.102, 4.92, 9.619], [0.84, 8.974, 7.337], [1.132, 9.024, 9.908], [9.82, 1.981, 7.865], [0.315, 0.647, 5.845], [7.199, 9.597, 11.475], [5.934, 2.507, 5.439], [5.158, 8.145, 8.204], [4.476, 0.989, 11.016], [7.96, 3.67, 11.736], [3.128, 1.509, 8.659], [0.765, 8.264, 13.292], [5.305, 6.587, 7.822], [1.519, 10.438, 10.585], [7.894, 6.068, 7.341], [5.646, 5.927, 12.0], [7.062, 10.428, 5.394], [6.669, 3.18, 9.378], [6.581, 5.103, 5.282], [7.075, 1.338, 7.592], [5.059, 8.904, 5.156], [7.426, 7.683, 5.321], [5.217, 8.505, 9.786], [9.649, 9.994, 11.919], [5.856, 0.913, 10.19], [7.447, 4.26, 10.332], [0.003, 4.905, 5.869], [1.467, 10.311, 6.618], [2.9, 5.617, 5.663], [6.392, 8.9, 7.461], [5.436, 4.038, 5.747], [4.997, 4.718, 12.828], [4.46, 7.058, 11.832], [8.518, 1.215, 10.272], [0.161, 3.307, 5.715], [8.515, 2.015, 5.543], [6.391, 5.43, 10.649], [6.152, 8.579, 18.114], [0.594, 1.102, 9.972], [2.607, 2.947, 9.084], [8.237, 2.929, 13.161], [6.121, 1.765, 8.821], [7.073, 1.446, 5.973], [10.377, 5.223, 7.468], [4.625, 1.343, 8.171], [3.629, 8.592, 5.827], [8.706, 4.909, 9.528], [6.535, 8.962, 5.822], [9.963, 1.967, 6.245], [4.356, 5.309, 8.086], [2.282, 4.404, 11.383], [9.2, 5.596, 5.148], [3.251, 3.753, 10.342], [3.082, 0.503, 10.056], [0.348, 9.796, 13.008], [9.456, 9.947, 8.711], [1.372, 5.433, 5.195], [4.016, 4.548, 5.076], [2.956, 5.472, 7.288], [5.168, 4.098, 7.362], [2.117, 0.875, 7.692], [9.822, 3.049, 13.526], [3.246, 7.139, 5.255], [9.157, 5.873, 8.32], [4.116, 2.56, 11.148], [4.231, 7.03, 23.56], [1.961, 6.256, 18.623], [0.734, 9.844, 23.515], [2.972, 1.113, 19.735], [7.146, 5.894, 19.103], [0.733, 3.224, 22.025], [4.234, 8.476, 22.038], [4.285, 2.759, 19.959], [5.985, 4.639, 21.544], [7.088, 7.581, 14.63], [4.429, 4.448, 17.518], [2.077, 9.2, 17.72], [4.232, 3.224, 22.027], [0.31, 2.021, 15.915], [1.548, 6.723, 16.146], [5.985, 9.889, 21.554], [0.732, 4.59, 23.5], [7.731, 9.844, 23.515], [7.735, 4.591, 23.5], [2.483, 4.638, 21.544], [7.705, 3.392, 19.797], [2.171, 3.059, 13.924], [0.819, 2.491, 17.924], [7.73, 1.786, 23.556], [10.049, 5.139, 15.315], [7.73, 7.031, 23.559], [5.231, 2.256, 15.19], [5.982, 5.886, 23.13], [6.343, 10.117, 19.431], [4.231, 1.784, 23.558], [0.733, 8.478, 22.04], [0.712, 7.804, 17.904], [6.147, 0.502, 15.669], [2.484, 2.109, 21.743], [9.483, 7.363, 21.749], [7.733, 8.477, 22.039], [9.482, 9.89, 21.559], [7.935, 2.049, 17.974], [5.982, 7.363, 21.747], [2.482, 9.89, 21.556], [9.482, 5.885, 23.13], [9.481, 0.642, 23.139], [2.482, 5.886, 23.13], [0.527, 8.628, 19.879], [9.317, 4.702, 19.432], [0.733, 1.786, 23.555], [9.867, -0.247, 19.567], [5.982, 0.639, 23.137], [3.694, 4.886, 15.22], [9.439, -0.186, 16.042], [7.774, 8.672, 19.984], [4.265, 10.032, 19.392], [4.069, 7.064, 17.005], [7.861, 6.954, 16.556], [9.258, 9.058, 17.94], [9.482, 2.111, 21.745], [4.237, 9.842, 23.512], [9.773, 7.312, 8.841], [4.234, 4.59, 23.501], [9.788, 1.022, 17.864], [0.464, 3.606, 19.666], [7.974, 0.77, 19.619], [4.008, 8.935, 17.522], [9.484, 4.638, 21.543], [5.981, 2.11, 21.744], [7.732, 3.225, 22.026], [2.483, 7.364, 21.748], [6.281, 5.695, 15.199], [2.975, 4.707, 13.232], [2.483, 0.641, 23.138], [9.269, 3.703, 17.655], [0.733, 7.03, 23.559], [2.81, 5.606, 17.113], [10.391, 0.036, 14.332], [4.548, 9.953, 16.02], [10.409, 8.407, 15.951], [8.033, 1.368, 16.055], [7.659, 9.467, 15.45], [5.744, 4.202, 19.202], [6.711, 3.666, 17.163], [7.826, 7.473, 18.352], [5.559, 8.707, 11.898], [7.854, 1.336, 12.836], [2.634, 1.75, 17.968], [6.74, 6.977, 12.624], [1.563, 4.058, 16.721], [0.946, 1.003, 19.773], [1.388, 5.677, 13.768], [0.622, 3.497, 14.87], [6.205, 0.86, 17.745], [8.187, 4.813, 16.007], [5.77, 8.948, 13.776], [7.422, 3.566, 14.403], [1.628, 10.432, 12.174], [8.911, 7.137, 14.074], [5.35, 4.066, 15.692], [0.216, 7.004, 14.631], [9.602, 6.53, 18.654]]}, "run_times": ["melt and quench of 2 cells with the learned potential PET-MAD, 64 runs (170 atoms): 2,376 to 5,275 s each on 4 vCPUs (AMD EPYC, Intel Xeon).", "r²SCAN relaxation, 128 runs (170 atoms): 103 to 959 s each on 16 vCPUs (AMD EPYC, Intel Xeon).", "HSE06 single point, 4 runs (170 atoms): 453 to 756 s each on 16 vCPUs (AMD EPYC, Intel Xeon)."]}